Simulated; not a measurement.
{"material": "amorphous Sc₀.₆Ga₀.₄O₁.₅ on GaN", "family": "amorphous insulators on GaN and silicon carbide", "design": {"channel": "GaN", "host": "Sc", "guest": "Ga", "share": 0.4, "nitrogen": 0}, "what": "one periodic stack of amorphous Sc₀.₆Ga₀.₄O₁.₅ and GaN(0001), with two interfaces", "formula": "Ga139Sc29H18N120O81", "method": "Quenched from the melt with the learned potential PET-MAD, and partly relaxed in r²SCAN with the channel's inner planes held. The barriers use this stack's line-up, HSE06 edges for the channel, and dielectric-dependent PBE0 edges for the vibrating glass. The channel is two mirrored halves, whose backs are capped with hydrogen and face each other across a gap.", "check_against_measurements": {"summary": "Barriers for holes were compared with 18 photoemission values from three groups, mostly of simple oxides on GaN. A change of insulator within one group's values was 0.63 eV off, against 1.03 eV for predicting no change, but among the metal oxides alone it was hardly better than predicting no change. Barriers for electrons failed the same check (1.6 eV off, no better than no change), and oxynitrides, the interface's own dipole and the other properties are unchecked.", "properties": {"barrier for holes": {"bar": "missed, with an error in a change of 0.63 eV, where 0.5 was allowed and predicting no change gives 1.03", "least_change_taken_as_resolved": "0.65 eV"}}, "failed": {"barrier for electrons": "an error in a change of 1.63 eV, against a bar of 0.50 and 1.60 for predicting no change"}}, "known_limit": "Against 12 measured cases on GaN and SiC, ten of this method's conduction edges were within about 0.8 eV, as often high as low. MgO's was about 3 eV too low, and that of an oxide of Al and Ti 1.5 eV too high. So a change in the barrier for electrons between insulators was no better than predicting none.", "caveats": ["By our own rule, a cell is partly crystallised if its cations' strongest Bragg peak is over half a perfect crystal's. Glassy ones have 0.15 to 0.4 of it, and some lie between.", "The hybrid's gaps of these glasses can miss those of real films by about 2 eV either way. Silica's is 9.9 eV against a measured 8.9 (Afanas'ev and Stesmans, 2000), and MgO's barriers on GaN are 2.3 eV for holes and 0.1 for electrons, against a measured 1.2 and 2.8 (Supardan and colleagues, 2019)."], "quench_ps": 13.8, "partly_crystallised": false, "strongest_bragg_peak_of_the_cations": 0.241, "barriers_ev": {"electrons": 1.636, "holes": 0.638}, "r2scan_gap_at_one_k_point_ev": 2.303, "largest_force_left_ev_angstrom": 0.079, "structure_from_learned_potential": {"lattice_angstrom": [[9.567, 5.524, 0.0], [-9.567, 5.524, 0.0], [0.0, 0.0, 46.367]], "sites_fractional": [["Ga", 0.0004, 0.4961, 0.6029], ["Ga", 0.1675, 0.8303, 0.6043], ["Ga", 0.9983, 0.9942, 0.6039], ["Ga", 0.1631, 0.327, 0.6049], ["Ga", 0.3353, 0.6634, 0.604], ["Ga", 0.3337, 0.1659, 0.6051], ["Ga", 0.4987, 0.4943, 0.607], ["Ga", 0.6658, 0.829, 0.6051], ["Ga", 0.5012, 0.9968, 0.6055], ["Ga", 0.666, 0.3315, 0.6048], ["Ga", 0.835, 0.6629, 0.6056], ["Ga", 0.8314, 0.1593, 0.6043], ["N", 0.1681, 0.664, 0.5909], ["N", 0.3346, 0.9984, 0.5915], ["N", 0.1653, 0.1624, 0.5914], ["N", 0.3323, 0.4929, 0.5915], ["N", 0.5009, 0.831, 0.5912], ["N", 0.4999, 0.3314, 0.5913], ["N", 0.6658, 0.6612, 0.5923], ["N", 0.8311, 0.9944, 0.5905], ["N", 0.6663, 0.1638, 0.5915], ["N", 0.8343, 0.4984, 0.5908], ["N", 0.0001, 0.829, 0.591], ["N", 0.9979, 0.3274, 0.5907], ["Ga", 0.1672, 0.6666, 0.5487], ["Ga", 0.3338, 0.0001, 0.5493], ["Ga", 0.1667, 0.1663, 0.5491], ["Ga", 0.3336, 0.4987, 0.5493], ["Ga", 0.5005, 0.8334, 0.5491], ["Ga", 0.5, 0.3336, 0.5493], ["Ga", 0.6663, 0.6656, 0.5497], ["Ga", 0.8327, 0.9991, 0.5488], ["Ga", 0.6666, 0.1664, 0.5493], ["Ga", 0.8333, 0.5001, 0.5489], ["Ga", 0.9998, 0.8325, 0.549], ["Ga", 0.9998, 0.3323, 0.5488], ["N", 0.0, 0.5, 0.5353], ["N", 0.1667, 0.8333, 0.5353], ["N", 0.0, 0.0, 0.5353], ["N", 0.1667, 0.3333, 0.5353], ["N", 0.3333, 0.6667, 0.5353], ["N", 0.3333, 0.1667, 0.5353], ["N", 0.5, 0.5, 0.5353], ["N", 0.6667, 0.8333, 0.5353], ["N", 0.5, 0.0, 0.5353], ["N", 0.6667, 0.3333, 0.5353], ["N", 0.8333, 0.6667, 0.5353], ["N", 0.8333, 0.1667, 0.5353], ["Ga", 0.0, 0.5, 0.4931], ["Ga", 0.1667, 0.8333, 0.4931], ["Ga", 0.0, 0.0, 0.4931], ["Ga", 0.1667, 0.3333, 0.4931], ["Ga", 0.3333, 0.6667, 0.4931], ["Ga", 0.3333, 0.1667, 0.4931], ["Ga", 0.5, 0.5, 0.4931], ["Ga", 0.6667, 0.8333, 0.4931], ["Ga", 0.5, 0.0, 0.4931], ["Ga", 0.6667, 0.3333, 0.4931], ["Ga", 0.8333, 0.6667, 0.4931], ["Ga", 0.8333, 0.1667, 0.4931], ["N", 0.1667, 0.6667, 0.4793], ["N", 0.3333, 1.0, 0.4793], ["N", 0.1667, 0.1667, 0.4793], ["N", 0.3333, 0.5, 0.4793], ["N", 0.5, 0.8333, 0.4793], ["N", 0.5, 0.3333, 0.4793], ["N", 0.6667, 0.6667, 0.4793], ["N", 0.8333, 1.0, 0.4793], ["N", 0.6667, 0.1667, 0.4793], ["N", 0.8333, 0.5, 0.4793], ["N", 0.0, 0.8333, 0.4793], ["N", 1.0, 0.3333, 0.4793], ["Ga", 0.1667, 0.6667, 0.4371], ["Ga", 0.3333, 1.0, 0.4371], ["Ga", 0.1667, 0.1667, 0.4371], ["Ga", 0.3333, 0.5, 0.4371], ["Ga", 0.5, 0.8333, 0.4371], ["Ga", 0.5, 0.3333, 0.4371], ["Ga", 0.6667, 0.6667, 0.4371], ["Ga", 0.8333, 1.0, 0.4371], ["Ga", 0.6667, 0.1667, 0.4371], ["Ga", 0.8333, 0.5, 0.4371], ["Ga", 0.0, 0.8333, 0.4371], ["Ga", 1.0, 0.3333, 0.4371], ["N", 0.0, 0.5, 0.4233], ["N", 0.1667, 0.8333, 0.4233], ["N", 0.0, 0.0, 0.4233], ["N", 0.1667, 0.3333, 0.4233], ["N", 0.3333, 0.6667, 0.4233], ["N", 0.3333, 0.1667, 0.4233], ["N", 0.5, 0.5, 0.4233], ["N", 0.6667, 0.8333, 0.4233], ["N", 0.5, 0.0, 0.4233], ["N", 0.6667, 0.3333, 0.4233], ["N", 0.8333, 0.6667, 0.4233], ["N", 0.8333, 0.1667, 0.4233], ["Ga", 0.0, 0.5, 0.3811], ["Ga", 0.1667, 0.8333, 0.3811], ["Ga", 0.0, 0.0, 0.3811], ["Ga", 0.1667, 0.3333, 0.3811], ["Ga", 0.3333, 0.6667, 0.3811], ["Ga", 0.3333, 0.1667, 0.3811], ["Ga", 0.5, 0.5, 0.3811], ["Ga", 0.6667, 0.8333, 0.3811], ["Ga", 0.5, 0.0, 0.3811], ["Ga", 0.6667, 0.3333, 0.3811], ["Ga", 0.8333, 0.6667, 0.3811], ["Ga", 0.8333, 0.1667, 0.3811], ["N", 0.1667, 0.6667, 0.3673], ["N", 0.3333, 1.0, 0.3673], ["N", 0.1667, 0.1667, 0.3673], ["N", 0.3333, 0.5, 0.3673], ["N", 0.5, 0.8333, 0.3673], ["N", 0.5, 0.3333, 0.3673], ["N", 0.6667, 0.6667, 0.3673], ["N", 0.8333, 1.0, 0.3673], ["N", 0.6667, 0.1667, 0.3673], ["N", 0.8333, 0.5, 0.3673], ["N", 0.0, 0.8333, 0.3673], ["N", 1.0, 0.3333, 0.3673], ["H", 0.3333, 1.0, 0.3453], ["H", 0.1667, 0.1667, 0.3453], ["H", 0.3333, 0.5, 0.3453], ["H", 0.5, 0.8333, 0.3453], ["H", 0.6667, 0.6667, 0.3453], ["H", 0.6667, 0.1667, 0.3453], ["H", 0.8333, 0.5, 0.3453], ["H", 0.0, 0.8333, 0.3453], ["H", 1.0, 0.3333, 0.3453], ["Ga", 0.998, 0.5007, 0.999], ["Ga", 0.1694, 0.833, 0.9998], ["Ga", 0.0019, 0.0014, 0.0016], ["Ga", 0.1655, 0.3332, 0.9997], ["Ga", 0.3312, 0.6617, 0.999], ["Ga", 0.3316, 0.1644, 0.9988], ["Ga", 0.4999, 0.5002, 0.0014], ["Ga", 0.6677, 0.8349, 0.0073], ["Ga", 0.5008, 0.0036, 0.9975], ["Ga", 0.6657, 0.3349, 0.9996], ["Ga", 0.8381, 0.6707, 0.9983], ["Ga", 0.8331, 0.1698, 0.999], ["N", 0.1685, 0.6666, 0.0134], ["N", 0.3349, 0.9993, 0.0134], ["N", 0.1677, 0.1667, 0.0142], ["N", 0.3327, 0.4992, 0.0142], ["N", 0.4984, 0.8336, 0.0124], ["N", 0.4981, 0.332, 0.0139], ["N", 0.6708, 0.6689, 0.0138], ["N", 0.8342, 0.0031, 0.0143], ["N", 0.6665, 0.1672, 0.013], ["N", 0.8315, 0.5029, 0.0136], ["N", 0.0025, 0.8342, 0.0136], ["N", 0.9978, 0.3343, 0.0137], ["Ga", 0.1665, 0.6664, 0.0556], ["Ga", 0.3335, 0.0002, 0.0555], ["Ga", 0.1681, 0.1675, 0.056], ["Ga", 0.3327, 0.4996, 0.056], ["Ga", 0.4975, 0.8335, 0.0561], ["Ga", 0.4996, 0.3322, 0.0558], ["Ga", 0.6677, 0.6652, 0.0567], ["Ga", 0.8352, 0.0026, 0.0569], ["Ga", 0.6667, 0.1669, 0.0554], ["Ga", 0.8332, 0.5002, 0.0555], ["Ga", 0.0005, 0.8328, 0.0559], ["Ga", 0.9999, 0.334, 0.0556], ["N", 0.0, 0.5, 0.0698], ["N", 0.1667, 0.8333, 0.0698], ["N", 0.0, 0.0, 0.0698], ["N", 0.1667, 0.3333, 0.0698], ["N", 0.3333, 0.6667, 0.0698], ["N", 0.3333, 0.1667, 0.0698], ["N", 0.5, 0.5, 0.0698], ["N", 0.6667, 0.8333, 0.0698], ["N", 0.5, 0.0, 0.0698], ["N", 0.6667, 0.3333, 0.0698], ["N", 0.8333, 0.6667, 0.0698], ["N", 0.8333, 0.1667, 0.0698], ["Ga", 0.0, 0.5, 0.112], ["Ga", 0.1667, 0.8333, 0.112], ["Ga", 0.0, 0.0, 0.112], ["Ga", 0.1667, 0.3333, 0.112], ["Ga", 0.3333, 0.6667, 0.112], ["Ga", 0.3333, 0.1667, 0.112], ["Ga", 0.5, 0.5, 0.112], ["Ga", 0.6667, 0.8333, 0.112], ["Ga", 0.5, 0.0, 0.112], ["Ga", 0.6667, 0.3333, 0.112], ["Ga", 0.8333, 0.6667, 0.112], ["Ga", 0.8333, 0.1667, 0.112], ["N", 0.1667, 0.6667, 0.1258], ["N", 0.3333, 1.0, 0.1258], ["N", 0.1667, 0.1667, 0.1258], ["N", 0.3333, 0.5, 0.1258], ["N", 0.5, 0.8333, 0.1258], ["N", 0.5, 0.3333, 0.1258], ["N", 0.6667, 0.6667, 0.1258], ["N", 0.8333, 1.0, 0.1258], ["N", 0.6667, 0.1667, 0.1258], ["N", 0.8333, 0.5, 0.1258], ["N", 0.0, 0.8333, 0.1258], ["N", 1.0, 0.3333, 0.1258], ["Ga", 0.1667, 0.6667, 0.168], ["Ga", 0.3333, 1.0, 0.168], ["Ga", 0.1667, 0.1667, 0.168], ["Ga", 0.3333, 0.5, 0.168], ["Ga", 0.5, 0.8333, 0.168], ["Ga", 0.5, 0.3333, 0.168], ["Ga", 0.6667, 0.6667, 0.168], ["Ga", 0.8333, 1.0, 0.168], ["Ga", 0.6667, 0.1667, 0.168], ["Ga", 0.8333, 0.5, 0.168], ["Ga", 0.0, 0.8333, 0.168], ["Ga", 1.0, 0.3333, 0.168], ["N", 0.0, 0.5, 0.1818], ["N", 0.1667, 0.8333, 0.1818], ["N", 0.0, 0.0, 0.1818], ["N", 0.1667, 0.3333, 0.1818], ["N", 0.3333, 0.6667, 0.1818], ["N", 0.3333, 0.1667, 0.1818], ["N", 0.5, 0.5, 0.1818], ["N", 0.6667, 0.8333, 0.1818], ["N", 0.5, 0.0, 0.1818], ["N", 0.6667, 0.3333, 0.1818], ["N", 0.8333, 0.6667, 0.1818], ["N", 0.8333, 0.1667, 0.1818], ["Ga", 0.0, 0.5, 0.2241], ["Ga", 0.1667, 0.8333, 0.2241], ["Ga", 0.0, 0.0, 0.2241], ["Ga", 0.1667, 0.3333, 0.2241], ["Ga", 0.3333, 0.6667, 0.2241], ["Ga", 0.3333, 0.1667, 0.2241], ["Ga", 0.5, 0.5, 0.2241], ["Ga", 0.6667, 0.8333, 0.2241], ["Ga", 0.5, 0.0, 0.2241], ["Ga", 0.6667, 0.3333, 0.2241], ["Ga", 0.8333, 0.6667, 0.2241], ["Ga", 0.8333, 0.1667, 0.2241], ["N", 0.1667, 0.6667, 0.2379], ["N", 0.3333, 1.0, 0.2379], ["N", 0.1667, 0.1667, 0.2379], ["N", 0.3333, 0.5, 0.2379], ["N", 0.5, 0.8333, 0.2379], ["N", 0.5, 0.3333, 0.2379], ["N", 0.6667, 0.6667, 0.2379], ["N", 0.8333, 1.0, 0.2379], ["N", 0.6667, 0.1667, 0.2379], ["N", 0.8333, 0.5, 0.2379], ["N", 0.0, 0.8333, 0.2379], ["N", 1.0, 0.3333, 0.2379], ["H", 0.3333, 1.0, 0.2599], ["H", 0.1667, 0.1667, 0.2599], ["H", 0.3333, 0.5, 0.2599], ["H", 0.5, 0.8333, 0.2599], ["H", 0.6667, 0.6667, 0.2599], ["H", 0.6667, 0.1667, 0.2599], ["H", 0.8333, 0.5, 0.2599], ["H", 0.0, 0.8333, 0.2599], ["H", 1.0, 0.3333, 0.2599], ["O", 0.4605, 0.9124, 0.7466], ["Sc", 0.5605, 0.426, 0.746], ["Sc", 0.838, 0.3264, 0.6638], ["O", 0.3413, 0.6416, 0.6431], ["Ga", 0.8319, 0.8311, 0.6644], ["Ga", 0.4882, 0.8391, 0.8955], ["O", 0.0031, 0.8185, 0.6959], ["O", 0.0521, 0.8596, 0.8369], ["O", 0.6488, 0.4709, 0.7896], ["Ga", 0.9996, 0.1619, 0.9465], ["Sc", 0.6334, 0.3277, 0.881], ["O", 0.1403, 0.6091, 0.6895], ["O", 0.3229, 0.6424, 0.959], ["O", 0.7764, 0.596, 0.7422], ["O", 0.8547, 0.8802, 0.873], ["O", 0.8473, 0.0328, 0.8219], ["O", 0.2818, 0.6264, 0.7496], ["O", 0.6184, 0.5898, 0.8421], ["O", 0.5122, 0.5116, 0.9622], ["Sc", 0.4872, 0.3337, 0.9381], ["Ga", 0.9624, 0.4612, 0.8887], ["O", 0.3545, 0.292, 0.7542], ["Sc", 0.2966, 0.4296, 0.7705], ["Ga", 0.338, 0.0023, 0.6576], ["O", 0.3403, 0.1564, 0.9592], ["O", 0.2896, 0.8122, 0.8059], ["O", 0.0104, 0.491, 0.6433], ["Sc", 0.6239, 0.6467, 0.7991], ["Sc", 0.7497, 0.977, 0.8617], ["O", 0.4344, 0.1719, 0.7997], ["Sc", 0.87, 0.5502, 0.774], ["O", 0.5276, 0.805, 0.698], ["O", 0.5335, 0.8582, 0.854], ["O", 0.6314, 0.4711, 0.9093], ["Ga", 0.6216, 0.2094, 0.7947], ["O", 0.6526, 0.2834, 0.8354], ["Sc", 0.833, 0.7843, 0.7272], ["O", 0.1477, 0.3152, 0.9611], ["O", 0.5062, 0.0137, 0.9579], ["O", 0.9907, 0.5247, 0.9605], ["Ga", 0.9934, 0.143, 0.665], ["O", 0.1412, 0.1534, 0.6934], ["Sc", 0.5073, 0.3531, 0.8233], ["Sc", 0.1372, 0.4858, 0.7217], ["Ga", 0.0175, 0.8574, 0.9441], ["O", 0.1214, 0.3223, 0.7444], ["O", 0.3323, 0.8314, 0.9107], ["Ga", 0.9953, 0.9845, 0.8214], ["O", 0.1687, 0.8383, 0.9589], ["O", 0.8457, 0.1564, 0.7557], ["O", 0.9586, 0.2888, 0.6966], ["O", 0.8245, 0.3422, 0.794], ["O", 0.501, 0.5701, 0.7565], ["O", 0.3173, 0.0162, 0.696], ["O", 0.6649, 0.3437, 0.9598], ["Sc", 0.672, 0.4866, 0.6736], ["Sc", 0.7932, 0.2954, 0.7253], ["O", 0.8593, 0.6968, 0.9578], ["Sc", 0.2614, 0.7984, 0.7613], ["O", 0.9351, 0.5961, 0.8175], ["O", 0.8162, 0.4458, 0.6937], ["O", 0.6625, 0.0082, 0.9001], ["Ga", 0.8508, 0.4111, 0.8337], ["Ga", 0.147, 0.9901, 0.7135], ["O", 0.796, 0.334, 0.9093], ["O", 0.6632, 0.8228, 0.6455], ["O", 0.9768, 0.9865, 0.6435], ["Ga", 0.4729, 0.8678, 0.8171], ["Sc", 0.4833, 0.505, 0.8787], ["O", 0.9629, 0.4536, 0.7472], ["O", 0.7024, 0.6851, 0.6896], ["Ga", 0.1824, 0.5049, 0.6616], ["O", 0.9668, 0.3731, 0.8552], ["Sc", 0.0291, 0.6849, 0.6709], ["O", 0.4947, 0.9922, 0.6458], ["Ga", 0.1004, 0.7658, 0.8117], ["Ga", 0.2803, 0.1303, 0.7762], ["O", 0.4965, 0.6794, 0.9054], ["Ga", 0.9719, 0.3256, 0.775], ["Sc", 0.4741, 0.074, 0.7267], ["O", 0.3358, 0.1624, 0.645], ["O", 0.9874, 0.9958, 0.9615], ["Sc", 0.8238, 0.5126, 0.9355], ["O", 0.7192, 0.8535, 0.7487], ["O", 0.4627, 0.3255, 0.8649], ["O", 0.0618, 0.7361, 0.7719], ["O", 0.8461, 0.9942, 0.6893], ["O", 0.1796, 0.8361, 0.6445], ["O", 0.8203, 0.7879, 0.8074], ["O", 0.8318, 0.1504, 0.9587], ["Sc", 0.7411, 0.977, 0.7839], ["O", 0.1302, 0.1133, 0.7964], ["O", 0.5454, 0.7823, 0.7934], ["Sc", 0.4952, 0.6504, 0.6716], ["O", 0.6526, 0.1351, 0.6989], ["O", 0.8506, 0.6734, 0.6461], ["O", 0.6079, 0.0388, 0.8007], ["O", 0.0361, 0.172, 0.9072], ["O", 0.1228, 0.4796, 0.9091], ["O", 0.6174, 0.2507, 0.7501], ["Sc", 0.5085, 0.7544, 0.7422], ["Sc", 0.1771, 0.3085, 0.8311], ["O", 0.509, 0.3755, 0.7005], ["O", 0.3016, 0.4807, 0.6898], ["Sc", 0.6509, 0.9795, 0.675], ["O", 0.2692, 0.9991, 0.7484], ["O", 0.6894, 0.352, 0.6439], ["O", 0.0918, 0.1193, 0.8527], ["O", 0.0064, 0.9778, 0.7383], ["O", 0.3645, 0.4055, 0.8095], ["O", 0.8164, 0.5093, 0.8654], ["Sc", 0.6745, 0.1503, 0.9314], ["Ga", 0.4168, 0.5713, 0.9386], ["O", 0.3524, 0.4025, 0.9175], ["Sc", 0.3434, 0.002, 0.9324], ["Sc", 0.1596, 0.6494, 0.9334], ["Sc", 0.8391, 0.6924, 0.8474], ["O", 0.8306, 0.1502, 0.645], ["O", 0.5061, 0.1727, 0.9127], ["Sc", 0.9827, 0.1367, 0.726], ["Sc", 0.3324, 0.3118, 0.677], ["Ga", 0.1822, 0.3578, 0.8996], ["O", 0.2745, 0.427, 0.8651], ["Ga", 0.0375, 0.019, 0.8861], ["O", 0.4995, 0.4839, 0.6477], ["O", 0.1196, 0.3891, 0.7988], ["O", 0.1438, 0.3163, 0.6458], ["O", 0.1146, 0.951, 0.9116], ["O", 0.994, 0.6241, 0.9096]]}, "structure_after_r2scan": {"lattice_angstrom": [[9.567, 5.524, 0.0], [-9.567, 5.524, 0.0], [0.0, 0.0, 46.367]], "sites_fractional": [["Ga", 0.0011, 0.4986, 0.6032], ["Ga", 0.1685, 0.8332, 0.6045], ["Ga", 0.9989, 0.9967, 0.6045], ["Ga", 0.1636, 0.3295, 0.6054], ["Ga", 0.3358, 0.6654, 0.6043], ["Ga", 0.3343, 0.1687, 0.6055], ["Ga", 0.4993, 0.4963, 0.6073], ["Ga", 0.6665, 0.8313, 0.6055], ["Ga", 0.5016, 0.999, 0.606], ["Ga", 0.667, 0.3337, 0.6051], ["Ga", 0.8357, 0.6651, 0.6059], ["Ga", 0.8319, 0.1614, 0.6048], ["N", 0.1689, 0.6665, 0.591], ["N", 0.3355, 0.0011, 0.5917], ["N", 0.1658, 0.1649, 0.5917], ["N", 0.3328, 0.4949, 0.5917], ["N", 0.5015, 0.8332, 0.5915], ["N", 0.5008, 0.3334, 0.5915], ["N", 0.6666, 0.6635, 0.5925], ["N", 0.8318, 0.9966, 0.5908], ["N", 0.6669, 0.1657, 0.5917], ["N", 0.8352, 0.5006, 0.5909], ["N", 0.0009, 0.8316, 0.5913], ["N", 0.9984, 0.3296, 0.591], ["Ga", 0.1672, 0.6669, 0.549], ["Ga", 0.3341, 0.0005, 0.5495], ["Ga", 0.1667, 0.1666, 0.5494], ["Ga", 0.3336, 0.4988, 0.5496], ["Ga", 0.5006, 0.8338, 0.5493], ["Ga", 0.5001, 0.3338, 0.5495], ["Ga", 0.6664, 0.6659, 0.5499], ["Ga", 0.8328, 0.9994, 0.549], ["Ga", 0.6666, 0.1665, 0.5495], ["Ga", 0.8334, 0.5005, 0.5491], ["Ga", 0.9998, 0.8329, 0.5492], ["Ga", 0.9999, 0.3325, 0.549], ["N", 0.0, 0.5, 0.5353], ["N", 0.1667, 0.8333, 0.5353], ["N", 0.0, 0.0, 0.5353], ["N", 0.1667, 0.3333, 0.5353], ["N", 0.3333, 0.6667, 0.5353], ["N", 0.3333, 0.1667, 0.5353], ["N", 0.5, 0.5, 0.5353], ["N", 0.6667, 0.8333, 0.5353], ["N", 0.5, 0.0, 0.5353], ["N", 0.6667, 0.3333, 0.5353], ["N", 0.8333, 0.6667, 0.5353], ["N", 0.8333, 0.1667, 0.5353], ["Ga", 0.0, 0.5, 0.4931], ["Ga", 0.1667, 0.8333, 0.4931], ["Ga", 0.0, 0.0, 0.4931], ["Ga", 0.1667, 0.3333, 0.4931], ["Ga", 0.3333, 0.6667, 0.4931], ["Ga", 0.3333, 0.1667, 0.4931], ["Ga", 0.5, 0.5, 0.4931], ["Ga", 0.6667, 0.8333, 0.4931], ["Ga", 0.5, 0.0, 0.4931], ["Ga", 0.6667, 0.3333, 0.4931], ["Ga", 0.8333, 0.6667, 0.4931], ["Ga", 0.8333, 0.1667, 0.4931], ["N", 0.1667, 0.6667, 0.4793], ["N", 0.3333, 1.0, 0.4793], ["N", 0.1667, 0.1667, 0.4793], ["N", 0.3333, 0.5, 0.4793], ["N", 0.5, 0.8333, 0.4793], ["N", 0.5, 0.3333, 0.4793], ["N", 0.6667, 0.6667, 0.4793], ["N", 0.8333, 1.0, 0.4793], ["N", 0.6667, 0.1667, 0.4793], ["N", 0.8333, 0.5, 0.4793], ["N", 0.0, 0.8333, 0.4793], ["N", 1.0, 0.3333, 0.4793], ["Ga", 0.1667, 0.6667, 0.4371], ["Ga", 0.3333, 1.0, 0.4371], ["Ga", 0.1667, 0.1667, 0.4371], ["Ga", 0.3333, 0.5, 0.4371], ["Ga", 0.5, 0.8333, 0.4371], ["Ga", 0.5, 0.3333, 0.4371], ["Ga", 0.6667, 0.6667, 0.4371], ["Ga", 0.8333, 1.0, 0.4371], ["Ga", 0.6667, 0.1667, 0.4371], ["Ga", 0.8333, 0.5, 0.4371], ["Ga", 0.0, 0.8333, 0.4371], ["Ga", 1.0, 0.3333, 0.4371], ["N", 0.0, 0.5, 0.4233], ["N", 0.1667, 0.8333, 0.4233], ["N", 0.0, 0.0, 0.4233], ["N", 0.1667, 0.3333, 0.4233], ["N", 0.3333, 0.6667, 0.4233], ["N", 0.3333, 0.1667, 0.4233], ["N", 0.5, 0.5, 0.4233], ["N", 0.6667, 0.8333, 0.4233], ["N", 0.5, 0.0, 0.4233], ["N", 0.6667, 0.3333, 0.4233], ["N", 0.8333, 0.6667, 0.4233], ["N", 0.8333, 0.1667, 0.4233], ["Ga", 0.0, 0.5, 0.3811], ["Ga", 0.1667, 0.8333, 0.3811], ["Ga", 0.0, 0.0, 0.3811], ["Ga", 0.1667, 0.3333, 0.3811], ["Ga", 0.3333, 0.6667, 0.3811], ["Ga", 0.3333, 0.1667, 0.3811], ["Ga", 0.5, 0.5, 0.3811], ["Ga", 0.6667, 0.8333, 0.3811], ["Ga", 0.5, 0.0, 0.3811], ["Ga", 0.6667, 0.3333, 0.3811], ["Ga", 0.8333, 0.6667, 0.3811], ["Ga", 0.8333, 0.1667, 0.3811], ["N", 0.1667, 0.6667, 0.3673], ["N", 0.3333, 1.0, 0.3673], ["N", 0.1667, 0.1667, 0.3673], ["N", 0.3333, 0.5, 0.3673], ["N", 0.5, 0.8333, 0.3673], ["N", 0.5, 0.3333, 0.3673], ["N", 0.6667, 0.6667, 0.3673], ["N", 0.8333, 1.0, 0.3673], ["N", 0.6667, 0.1667, 0.3673], ["N", 0.8333, 0.5, 0.3673], ["N", 0.0, 0.8333, 0.3673], ["N", 1.0, 0.3333, 0.3673], ["H", 0.3333, 1.0, 0.3453], ["H", 0.1667, 0.1667, 0.3453], ["H", 0.3333, 0.5, 0.3453], ["H", 0.5, 0.8333, 0.3453], ["H", 0.6667, 0.6667, 0.3453], ["H", 0.6667, 0.1667, 0.3453], ["H", 0.8333, 0.5, 0.3453], ["H", 0.0, 0.8333, 0.3453], ["H", 1.0, 0.3333, 0.3453], ["Ga", 0.9973, 0.5016, 0.9988], ["Ga", 0.1689, 0.8342, 0.9998], ["Ga", 0.001, 0.0018, 0.0014], ["Ga", 0.1641, 0.3331, 0.9996], ["Ga", 0.3299, 0.6619, 0.999], ["Ga", 0.3311, 0.1655, 0.9988], ["Ga", 0.4986, 0.5008, 0.0013], ["Ga", 0.6674, 0.8357, 0.0068], ["Ga", 0.5001, 0.0046, 0.9975], ["Ga", 0.6653, 0.3365, 0.9995], ["Ga", 0.8376, 0.6715, 0.9984], ["Ga", 0.8322, 0.1706, 0.999], ["N", 0.1678, 0.6677, 0.0134], ["N", 0.3343, 0.0003, 0.0135], ["N", 0.1669, 0.1671, 0.0142], ["N", 0.3314, 0.4994, 0.0142], ["N", 0.498, 0.8341, 0.0124], ["N", 0.4976, 0.3332, 0.0139], ["N", 0.67, 0.6694, 0.0138], ["N", 0.8337, 0.0038, 0.0143], ["N", 0.6661, 0.1686, 0.013], ["N", 0.8312, 0.5039, 0.0136], ["N", 0.0021, 0.8351, 0.0137], ["N", 0.9971, 0.3353, 0.0137], ["Ga", 0.1663, 0.6665, 0.0554], ["Ga", 0.3334, 0.0003, 0.0554], ["Ga", 0.1679, 0.1675, 0.0558], ["Ga", 0.3323, 0.4995, 0.0559], ["Ga", 0.4974, 0.8336, 0.0559], ["Ga", 0.4995, 0.3324, 0.0557], ["Ga", 0.6677, 0.6653, 0.0565], ["Ga", 0.8352, 0.0027, 0.0568], ["Ga", 0.6666, 0.1671, 0.0552], ["Ga", 0.8332, 0.5003, 0.0554], ["Ga", 0.0005, 0.8331, 0.0558], ["Ga", 0.9997, 0.3341, 0.0555], ["N", 0.0, 0.5, 0.0698], ["N", 0.1667, 0.8333, 0.0698], ["N", 0.0, 0.0, 0.0698], ["N", 0.1667, 0.3333, 0.0698], ["N", 0.3333, 0.6667, 0.0698], ["N", 0.3333, 0.1667, 0.0698], ["N", 0.5, 0.5, 0.0698], ["N", 0.6667, 0.8333, 0.0698], ["N", 0.5, 0.0, 0.0698], ["N", 0.6667, 0.3333, 0.0698], ["N", 0.8333, 0.6667, 0.0698], ["N", 0.8333, 0.1667, 0.0698], ["Ga", 0.0, 0.5, 0.112], ["Ga", 0.1667, 0.8333, 0.112], ["Ga", 0.0, 0.0, 0.112], ["Ga", 0.1667, 0.3333, 0.112], ["Ga", 0.3333, 0.6667, 0.112], ["Ga", 0.3333, 0.1667, 0.112], ["Ga", 0.5, 0.5, 0.112], ["Ga", 0.6667, 0.8333, 0.112], ["Ga", 0.5, 0.0, 0.112], ["Ga", 0.6667, 0.3333, 0.112], ["Ga", 0.8333, 0.6667, 0.112], ["Ga", 0.8333, 0.1667, 0.112], ["N", 0.1667, 0.6667, 0.1258], ["N", 0.3333, 1.0, 0.1258], ["N", 0.1667, 0.1667, 0.1258], ["N", 0.3333, 0.5, 0.1258], ["N", 0.5, 0.8333, 0.1258], ["N", 0.5, 0.3333, 0.1258], ["N", 0.6667, 0.6667, 0.1258], ["N", 0.8333, 1.0, 0.1258], ["N", 0.6667, 0.1667, 0.1258], ["N", 0.8333, 0.5, 0.1258], ["N", 0.0, 0.8333, 0.1258], ["N", 1.0, 0.3333, 0.1258], ["Ga", 0.1667, 0.6667, 0.168], ["Ga", 0.3333, 1.0, 0.168], ["Ga", 0.1667, 0.1667, 0.168], ["Ga", 0.3333, 0.5, 0.168], ["Ga", 0.5, 0.8333, 0.168], ["Ga", 0.5, 0.3333, 0.168], ["Ga", 0.6667, 0.6667, 0.168], ["Ga", 0.8333, 1.0, 0.168], ["Ga", 0.6667, 0.1667, 0.168], ["Ga", 0.8333, 0.5, 0.168], ["Ga", 0.0, 0.8333, 0.168], ["Ga", 1.0, 0.3333, 0.168], ["N", 0.0, 0.5, 0.1818], ["N", 0.1667, 0.8333, 0.1818], ["N", 0.0, 0.0, 0.1818], ["N", 0.1667, 0.3333, 0.1818], ["N", 0.3333, 0.6667, 0.1818], ["N", 0.3333, 0.1667, 0.1818], ["N", 0.5, 0.5, 0.1818], ["N", 0.6667, 0.8333, 0.1818], ["N", 0.5, 0.0, 0.1818], ["N", 0.6667, 0.3333, 0.1818], ["N", 0.8333, 0.6667, 0.1818], ["N", 0.8333, 0.1667, 0.1818], ["Ga", 0.0, 0.5, 0.2241], ["Ga", 0.1667, 0.8333, 0.2241], ["Ga", 0.0, 0.0, 0.2241], ["Ga", 0.1667, 0.3333, 0.2241], ["Ga", 0.3333, 0.6667, 0.2241], ["Ga", 0.3333, 0.1667, 0.2241], ["Ga", 0.5, 0.5, 0.2241], ["Ga", 0.6667, 0.8333, 0.2241], ["Ga", 0.5, 0.0, 0.2241], ["Ga", 0.6667, 0.3333, 0.2241], ["Ga", 0.8333, 0.6667, 0.2241], ["Ga", 0.8333, 0.1667, 0.2241], ["N", 0.1667, 0.6667, 0.2379], ["N", 0.3333, 1.0, 0.2379], ["N", 0.1667, 0.1667, 0.2379], ["N", 0.3333, 0.5, 0.2379], ["N", 0.5, 0.8333, 0.2379], ["N", 0.5, 0.3333, 0.2379], ["N", 0.6667, 0.6667, 0.2379], ["N", 0.8333, 1.0, 0.2379], ["N", 0.6667, 0.1667, 0.2379], ["N", 0.8333, 0.5, 0.2379], ["N", 0.0, 0.8333, 0.2379], ["N", 1.0, 0.3333, 0.2379], ["H", 0.3333, 1.0, 0.2599], ["H", 0.1667, 0.1667, 0.2599], ["H", 0.3333, 0.5, 0.2599], ["H", 0.5, 0.8333, 0.2599], ["H", 0.6667, 0.6667, 0.2599], ["H", 0.6667, 0.1667, 0.2599], ["H", 0.8333, 0.5, 0.2599], ["H", 0.0, 0.8333, 0.2599], ["H", 1.0, 0.3333, 0.2599], ["O", 0.4588, 0.9161, 0.7474], ["Sc", 0.5583, 0.4304, 0.7463], ["Sc", 0.8408, 0.3323, 0.6642], ["O", 0.3414, 0.6463, 0.6434], ["Ga", 0.8342, 0.8358, 0.6651], ["Ga", 0.4854, 0.8418, 0.8957], ["O", 0.0003, 0.825, 0.6956], ["O", 0.0466, 0.8604, 0.8374], ["O", 0.6474, 0.4761, 0.7898], ["Ga", 0.9956, 0.1605, 0.9464], ["Sc", 0.6306, 0.3306, 0.8811], ["O", 0.1371, 0.6123, 0.6898], ["O", 0.319, 0.6425, 0.9592], ["O", 0.7736, 0.6013, 0.7427], ["O", 0.8505, 0.8789, 0.8738], ["O", 0.8448, 0.039, 0.8234], ["O", 0.2788, 0.6313, 0.7501], ["O", 0.6161, 0.5949, 0.8418], ["O", 0.5074, 0.5129, 0.9622], ["Sc", 0.4841, 0.3364, 0.9379], ["Ga", 0.9605, 0.465, 0.8889], ["O", 0.3525, 0.2953, 0.7548], ["Sc", 0.2938, 0.4323, 0.7709], ["Ga", 0.3387, 0.0079, 0.6582], ["O", 0.3392, 0.1589, 0.9595], ["O", 0.2865, 0.8154, 0.807], ["O", 0.0112, 0.496, 0.6435], ["Sc", 0.6233, 0.6526, 0.7987], ["Sc", 0.7477, 0.9785, 0.8625], ["O", 0.4332, 0.1766, 0.8001], ["Sc", 0.8676, 0.5533, 0.7739], ["O", 0.5274, 0.8071, 0.6983], ["O", 0.5317, 0.8631, 0.8547], ["O", 0.6307, 0.4735, 0.91], ["Ga", 0.6191, 0.2118, 0.7954], ["O", 0.6498, 0.2867, 0.8359], ["Sc", 0.8293, 0.7893, 0.7276], ["O", 0.1438, 0.3132, 0.9612], ["O", 0.5045, 0.0169, 0.9582], ["O", 0.9891, 0.5274, 0.9606], ["Ga", 0.9923, 0.1474, 0.6659], ["O", 0.1402, 0.1584, 0.6938], ["Sc", 0.5069, 0.3594, 0.8233], ["Sc", 0.1341, 0.4911, 0.7226], ["Ga", 0.0151, 0.857, 0.9438], ["O", 0.1202, 0.3273, 0.7445], ["O", 0.3301, 0.8338, 0.9114], ["Ga", 0.9907, 0.9854, 0.8214], ["O", 0.1672, 0.8403, 0.9591], ["O", 0.8446, 0.1583, 0.7566], ["O", 0.9566, 0.2894, 0.6967], ["O", 0.8213, 0.3456, 0.7944], ["O", 0.4979, 0.5737, 0.7573], ["O", 0.3145, 0.0192, 0.6965], ["O", 0.6626, 0.3473, 0.96], ["Sc", 0.6714, 0.4886, 0.6741], ["Sc", 0.7882, 0.2935, 0.7257], ["O", 0.858, 0.6978, 0.9581], ["Sc", 0.2605, 0.8037, 0.7625], ["O", 0.9277, 0.5998, 0.8178], ["O", 0.8097, 0.442, 0.6946], ["O", 0.6601, 0.0094, 0.901], ["Ga", 0.8472, 0.4158, 0.8339], ["Ga", 0.1453, 0.9948, 0.714], ["O", 0.7945, 0.3371, 0.9096], ["O", 0.6637, 0.826, 0.6458], ["O", 0.9771, 0.9915, 0.644], ["Ga", 0.4701, 0.8715, 0.8178], ["Sc", 0.4772, 0.5095, 0.8779], ["O", 0.9587, 0.4545, 0.7476], ["O", 0.7025, 0.6878, 0.6897], ["Ga", 0.1833, 0.5103, 0.6623], ["O", 0.9635, 0.3787, 0.8554], ["Sc", 0.0308, 0.6933, 0.6708], ["O", 0.4949, 0.9969, 0.6463], ["Ga", 0.0966, 0.7668, 0.8124], ["Ga", 0.2786, 0.1341, 0.7769], ["O", 0.4917, 0.6812, 0.9056], ["Ga", 0.9674, 0.328, 0.7757], ["Sc", 0.4711, 0.077, 0.7276], ["O", 0.3362, 0.1673, 0.6453], ["O", 0.9843, 0.9948, 0.9614], ["Sc", 0.8189, 0.5144, 0.9351], ["O", 0.7152, 0.8546, 0.7498], ["O", 0.4623, 0.3321, 0.8652], ["O", 0.06, 0.7366, 0.7726], ["O", 0.8447, 0.9963, 0.6899], ["O", 0.1809, 0.842, 0.6446], ["O", 0.8185, 0.7997, 0.8074], ["O", 0.8289, 0.1511, 0.9589], ["Sc", 0.7389, 0.9778, 0.7852], ["O", 0.1286, 0.1174, 0.7972], ["O", 0.5424, 0.7859, 0.7943], ["Sc", 0.496, 0.6539, 0.6717], ["O", 0.6469, 0.1316, 0.7003], ["O", 0.852, 0.6767, 0.6464], ["O", 0.6055, 0.0415, 0.8015], ["O", 0.0319, 0.1714, 0.9072], ["O", 0.1197, 0.481, 0.9093], ["O", 0.6155, 0.2546, 0.7506], ["Sc", 0.5045, 0.7578, 0.7426], ["Sc", 0.1725, 0.3068, 0.8308], ["O", 0.507, 0.381, 0.7007], ["O", 0.302, 0.4864, 0.6901], ["Sc", 0.6499, 0.982, 0.6756], ["O", 0.2672, 0.0023, 0.7493], ["O", 0.6912, 0.3562, 0.644], ["O", 0.0879, 0.1189, 0.853], ["O", 0.005, 0.9819, 0.7387], ["O", 0.3608, 0.407, 0.81], ["O", 0.8121, 0.5132, 0.866], ["Sc", 0.6724, 0.1526, 0.9315], ["Ga", 0.4117, 0.5714, 0.9384], ["O", 0.3484, 0.4036, 0.9172], ["Sc", 0.3417, 0.0051, 0.9324], ["Sc", 0.1573, 0.6515, 0.9335], ["Sc", 0.8346, 0.6948, 0.848], ["O", 0.8306, 0.1542, 0.6454], ["O", 0.5043, 0.1758, 0.9129], ["Sc", 0.9813, 0.1414, 0.7268], ["Sc", 0.3306, 0.3167, 0.6772], ["Ga", 0.1769, 0.3578, 0.8994], ["O", 0.2689, 0.4261, 0.865], ["Ga", 0.0341, 0.0184, 0.8861], ["O", 0.4994, 0.4867, 0.6478], ["O", 0.1162, 0.3904, 0.799], ["O", 0.1442, 0.321, 0.6463], ["O", 0.1129, 0.9524, 0.9117], ["O", 0.9919, 0.6283, 0.9099]]}, "definitions": "The barrier for holes is the channel's valence edge less the insulator's, and that for electrons is the insulator's conduction edge less the channel's. By our own rule, the glass's valence edge passes over one filled level for every 20 anions, which in oxides usually puts it 0.2 to 0.7 eV under the highest, and with nitrogen can put it further. Its conduction edge passes over up to as many empty levels that are spread over fewer than ten atoms.", "run_times": ["r²SCAN and HSE06 on the channel's crystal (4 atoms): 11 s on 16 vCPUs (Intel Xeon).", "melt, quench and vibrations of the glass with PET-MAD, 6 runs (115 atoms): 1,354 to 2,599 s each on 4 vCPUs (AMD EPYC, Intel Xeon).", "r²SCAN relaxation of the glass in the DFT code, 6 runs (115 atoms): 100 to 635 s each on 16 vCPUs (AMD EPYC, Intel Xeon).", "levels of the glass in the DFT code, once with HSE06 and twice with dielectric-dependent PBE0, 6 runs (115 atoms): 388 to 642 s each on 16 vCPUs (AMD EPYC).", "melt and quench of the insulator on the channel with PET-MAD, 10 runs (297 atoms): 1,052 to 3,020 s each on 16 vCPUs (AMD EPYC, Intel Xeon).", "r²SCAN relaxation of the stack in the DFT code, 10 runs (387 atoms): 368 to 749 s each on 16 vCPUs (AMD EPYC, Intel Xeon)."]}